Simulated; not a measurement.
{"step": "CuI* → Cu* + I*", "covered_by": "CH3*, 10 in the cell, or 6.8 a nm²", "face": "θ-CuAl₂(001)", "about": "Part of a network of reactions for the thermal atomic layer deposition of CuAl2 on itself. The slab was cut from the crystal at rev-vdW-DF2's lattice (a = 6.044, c = 4.870 Å), and is 7.1 Å thick, with its lowest 55% of atoms held and Al outermost. In rev-vdW-DF2 it had the lowest surface energy of 29 endings of 9 low-index faces that aren't polar, each in its smallest cell, at chemical potentials midway between those of the film's equilibria with its two neighbouring solids. In rev-vdW-DF2's tests of this slab with Cl, CO and an adatom, a finer k-mesh than the energies' moved an energy of adsorption by up to 0.07 eV (5.8%), a wider cell (where the site was the same) by 0.02 eV (1.8%), and more held layers by 0.10 eV (8.0%), where the percentages are of those energies' mean size. The film is taken to be this form of the crystal, though it may grow in another, or be amorphous.", "method": "Plane-wave PAW DFT in our DFT code. rev-vdW-DF2 made the structures and vibrations, from starts that learned potentials proposed, and r²SCAN+rVV10, optB88-vdW and RPBE are single points on those structures. optB88-vdW is close kin to rev-vdW-DF2, so their agreement shows little. RPBE has no dispersion, so it binds large fragments too weakly, to the slab and to each other. A star marks what is adsorbed. Energies are electronic, with no zero-point energy unless they say so. PET-MAD ran with D3 dispersion. The slab is Al64Cu24, with its lowest 48 atoms held, in a cell of 1.46 nm² by 22.5 Å, with a dipole correction. Its k-mesh is 3×3 for structures and 3×3 for energies, which are extrapolated from a Gaussian smearing of 0.2 eV. Each energy had a search for lower electronic states. rev-vdW-DF2's also tested for a magnet, and the other methods have spin only where it found one. In a bond or a structure the slab's atoms are marked (s) and the layer's (l), and z is from the slab's highest atom under the layer alone. Atoms count as bonded within 1.22 times the sum of their covalent radii plus 0.1 Å, and hollows of different stacking aren't told apart. Wavenumbers are with the slab held still, so by the reduced mass the stretch of a bond to one of its atoms is too low, by up to about half where that atom is much the lighter. The layer is held still too, so the stretch of a heavy atom's bond to one of its light atoms can be several times too low. The layer's copies are spectators, and whatever the equation names is added to them. Every structure has that same count, which stay whole on the slab but are arranged anew, and its energy is taken against the layer alone, as its own search arranged it, which needn't be the lowest way. What is added can squeeze the spectators into the rest of a small cell, which can cost more than on a wide face at this coverage. Only a metal atom that is added, bare or in a complex, may bond to spectators, and not if one of its ligands is their like. Any other bond to one counts as another species, and so as another step. Whether such a layer would form, or last at a process's temperature, isn't tested here. Each reactant and product is at its lowest found, in a cell of its own with the whole layer. But CuI* was sought by landing the free molecule, so a lower form may lie behind a barrier. A path may pass through such a form, and the values still count from the given one.", "the_layer_alone_in_rev-vdW-DF2": {"copies_by_their_bonds": {"C to 1 Al": 10}, "it_rebuilds_the_face": "It moves atoms of the slab by up to about 0.9 Å."}, "search": "The learned potential PET-MAD began 18 scans and 40 guesses with the bonds half made, tried tops in 80 further arrangements of the spectators, and refined the lowest. DFT tried 4 of its lowest paths, and a lower one may exist. Moves between sites, of the spectators too, are taken to be faster than the step.", "known_errors": ["Against 15 barriers of small molecules on Ru, Rh, Ir and NiAl, derived from measurements (three are those of functionals that match molecular beams, one of them RPBE), the mean absolute error was 0.41 eV (46% of the mean size) in rev-vdW-DF2, 0.50 (55%) in r²SCAN+rVV10, 0.35 (39%) in optB88-vdW and 0.16 (18%) in RPBE. On average rev-vdW-DF2 put the 7 from the gas 0.56 eV (77%) too low, the 5 splittings on the surface 0.29 eV (31%) too low and the 3 recombinations 0.28 eV (22%) too high. In rev-vdW-DF2, 29 differences between them of over 0.2 eV (0.87 on average) were 58% off, and 86% had the right sign. So rev-vdW-DF2 missed our pass mark (0.2 eV and 25%, with differences under 50% off and 85% right in sign). RPBE met it. Trends between faces are barely tested. No measured case had a halogen, a precursor or a large ligand, or was on Mo or a silicide.", "In all 26 whole reactions that were checked against tabulated enthalpies (of metal halides, carbonyls and RuO₄), all four methods put the way from the gaseous precursor to the film too far uphill, by a mean 1.6 to 1.9 eV a molecule (47% to 57% of the mean size). Their spread doesn't show this error, and how it's shared among the steps is unknown.", "That check is of clean faces. Among spectators only two values were checked, water's binding among O on Ru and CO's barrier to burning among O on Rh (with 0.44 of a layer, against the measured 0.5), and the mean absolute error was 0.18 eV (20% of the mean size) in rev-vdW-DF2, 0.33 (37%) in r²SCAN+rVV10, 0.18 (21%) in optB88-vdW and 0.27 (30%) in RPBE. These are too few for a pass.", "A lower arrangement may exist. A fragment that is no step's reactant has seldom had such a start.", "Of 161 random states and tops on covered faces, a search twice as long from another seed found one lower by over 0.1 eV for 29 (18%), by 1.12 eV at most, and only a higher one for 25. It found one for 1 of the 2 that had none.", "In 14 random cases with no spin in the narrower cells, VASP's r²SCAN+rVV10 gave the saddles' heights over their two ends within 0.008 eV of this program's on average (1.0% of their mean size), and 0.04 eV at worst."], "outcome": "On the lowest proposed path DFT found no saddle, and its start relaxed straight to the products. The top is no stationary point: DFT relaxed it with its reacting coordinates held where PET-MAD's path was highest, and with springs on any other bond within the adsorbate that was about to part.", "top_above_the_reactants_eV": {"covered": {"rev-vdW-DF2": 0.15, "r²SCAN+rVV10": -0.03, "optB88-vdW": 0.19, "RPBE": 0.39, "range": "0.42 eV, 221% of their mean size (0.22 eV without RPBE)"}, "clean": {"rev-vdW-DF2": 0.31, "r²SCAN+rVV10": 0.12, "optB88-vdW": 0.28, "RPBE": 0.42}}, "top_above_the_free_molecule_eV": {"covered": {"rev-vdW-DF2": -2.71, "r²SCAN+rVV10": -3.22, "optB88-vdW": -2.67, "RPBE": -1.43, "range": "1.79 eV, 71% of their mean size (0.55 eV without RPBE)", "signs": "agree"}, "clean": {"rev-vdW-DF2": -2.88, "r²SCAN+rVV10": -3.39, "optB88-vdW": -2.9, "RPBE": -2.13}}, "top_above_the_products_eV": {"covered": {"rev-vdW-DF2": 0.25, "r²SCAN+rVV10": 0.52, "optB88-vdW": 0.2, "RPBE": 0.22, "range": "0.32 eV, 108% of their mean size (0.32 eV without RPBE)"}, "clean": {"rev-vdW-DF2": 0.1, "r²SCAN+rVV10": 0.11, "optB88-vdW": 0.08, "RPBE": 0.08}}, "reaction_energy_eV": {"covered": {"rev-vdW-DF2": -0.1, "r²SCAN+rVV10": -0.54, "optB88-vdW": -0.01, "RPBE": 0.17, "range": "0.71 eV, 346% of their mean size (0.53 eV without RPBE)", "signs": "differ, but only by RPBE's"}, "clean": {"rev-vdW-DF2": 0.22, "r²SCAN+rVV10": 0.01, "optB88-vdW": 0.21, "RPBE": 0.34}}, "entrance": "PET-MAD pressed the molecule through the layer onto the slab and lifted it off in several ways, and DFT relaxed only the highest point of the lowest one or two, with the height of its centre held and springs that keep its bonds from stretching far, which can raise it. A point whose layer then moved by over 0.8 Å is passed over, so the easiest way in may be lower. It lay 3.0 Å from the slab, and at -0.79 eV against the free molecule in rev-vdW-DF2. So no clear barrier over the gas was seen, but the potential may hide one further in. In rev-vdW-DF2 it takes 0.8 eV/Å to hold it there, so it's on a steep slope, and the top lies elsewhere. The layer moved by up to 0.3 Å in that relaxation, so a point further in may lie higher.", "rates": {"about": "By transition-state theory, at kT/h over the highest in free energy of the top and the two sides, with no tunnelling, diffusion or count of equivalent paths. Where two fragments meet, a constant is per site, and is to be multiplied by both coverages. The adsorbate's atoms vibrate harmonically on a rigid slab, with imaginary modes and those under 50 cm⁻¹ raised to that, which understates the entropy of what is loosely bound. They leave out the layer's own vibrations and the entropy of its arrangements.", "°C": [200, 300, 400], "forward": {"rev-vdW-DF2_zero_point_change_to_the_top_eV": 0.0, "rev-vdW-DF2_prefactor_over_the_top_at_300_°C_per_s": "8.5e+11", "log10_rate_constant_per_s": {"rev-vdW-DF2": [10.4, 10.7, 10.8], "r²SCAN+rVV10": [12.2, 12.2, 12.2], "optB88-vdW": [9.9, 10.3, 10.5], "RPBE": [7.8, 8.6, 9.1], "range": [4.4, 3.6, 3.1], "range_without_RPBE": [2.3, 1.9, 1.7]}}, "backward": {"rev-vdW-DF2_zero_point_change_to_the_top_eV": 0.0, "rev-vdW-DF2_prefactor_over_the_top_at_300_°C_per_s": "1.6e+12", "log10_rate_constant_per_s": {"rev-vdW-DF2": [9.6, 10.1, 10.4], "r²SCAN+rVV10": [6.7, 7.7, 8.4], "optB88-vdW": [10.1, 10.4, 10.7], "RPBE": [9.9, 10.3, 10.6], "range": [3.4, 2.7, 2.3], "range_without_RPBE": [3.4, 2.7, 2.3]}}, "from_the_gas": {"about": "Of an ideal gas that is trapped at every collision, and then either leaves or takes this step, on 15 sites a nm². It assumes a free way to where the path begins, which may be a ready hole in the layer, so the real chance may be orders of magnitude lower.", "collisions_per_site_and_s_at_10_Pa": [5900.0, 5300.0, 4900.0], "log10_chance_per_collision_if_the_way_in_is_free": {"rev-vdW-DF2": [0.0, 0.0, 0.0], "r²SCAN+rVV10": [0.0, 0.0, 0.0], "optB88-vdW": [0.0, 0.0, 0.0], "RPBE": [0.0, 0.0, 0.0], "range": [0.0, 0.0, 0.0], "range_without_RPBE": [0.0, 0.0, 0.0]}}}, "in_rev-vdW-DF2": {"apart": {"CuI*": "Cu to 4 Al and 1 Cu", "Cu*": "Cu to 6 Al and 2 Cu", "I*": "I to 2 Al"}, "along_the_path": {"top": {"eV_against_the_top_on_the_structures_mesh": 0.0, "parting_Cu1–I2_Å": 3.07, "bonded": "Cu to 7 Al and 2 Cu; I to 2 Al"}, "after": {"eV_against_the_top_on_the_structures_mesh": -0.31, "parting_Cu1–I2_Å": 4.16, "bonded": "Cu to 6 Al and 1 Cu; I to 1 Al"}}, "at_the_top": {"bonds_to_the_slab_Å": {"Cu1–Al(s)": [2.4, 2.43, 2.48, 2.56, 2.78, 2.94, 2.99], "Cu1–Cu(s)": [2.56, 2.64], "I2–Al(s)": [2.68, 3.18]}, "own_bonds_Å": {"Cu1–I2": 3.07}, "bader_charge_e": -1.79, "bader_charges_e": {"Cu1": -1.22, "I2": -0.57}, "work_function_eV": {"the_layer_alone": 4.59, "with_it": 4.59}, "wavenumbers_cm-1": "46 65 99 111 136 192", "to_the_nearest_spectators_Å": ["I2–H(l) 2.80", "I2–H(l) 3.12", "I2–H(l) 3.27"], "structure_Å": "Cu1 0.00 0.00 -0.95; I2 -1.43 -0.27 1.75; Al(s) 0.53 -1.47 -2.88; Al(s) 1.66 1.58 -2.79; Al(s) -1.42 0.48 -2.87; Cu(s) 2.57 -0.37 -1.43; Cu(s) -0.23 2.53 -1.31; Al(s) -2.45 1.66 -0.55; Al(s) -1.73 -1.81 -0.43; Al(s) 1.55 1.15 0.48; Al(s) 1.44 -2.31 -0.38; H(l) 0.47 -2.32 1.93; H(l) -4.14 1.18 2.29; H(l) -1.50 2.96 2.23"}}, "doubts": ["Some of these results are doubtful; see the notes after them."], "notes_on_the_results": {"doubts": ["CuI*, with the layer, moves an atom of the slab by about 0.83 Å, so it doesn't simply lie on the face as that was cut.", "Cu*, with the layer, moves an atom of the slab by about 1.15 Å, so it doesn't simply lie on the face as that was cut.", "Cu* has an atom of Cu sunk below the slab's outer ones. Sites under a face weren't sought, so another face's or fragment's may have been missed.", "Cu* on the clean face moves distant atoms of the slab by up to 0.63 Å, so its energy may include a change of the face itself.", "I*, with the layer, moves an atom of the slab by about 0.95 Å, so it doesn't simply lie on the face as that was cut.", "The top, with the layer, moves an atom of the slab by about 1.62 Å, so it doesn't simply lie on the face as that was cut.", "The clean face's top moves distant atoms of the slab by up to 0.51 Å, so its energy may include a change of the face itself."]}, "run_times": ["a search for a fragment's layers with the learned potential PET-MAD (168 atoms): 4,429 s on 16 vCPUs (AMD EPYC).", "anneals by molecular dynamics, and relaxations with a learned potential, and not DFT (128 atoms): 102 s on one shared H100.", "relaxations with a learned potential, and not DFT (128 atoms): 1 s on one shared H100.", "rev-vdW-DF2 relaxation of a slab in our DFT code, 5 runs (128 atoms): 74 to 168 s each on 16 vCPUs (AMD EPYC).", "rev-vdW-DF2 single point on a slab in our DFT code, with a search for lower electronic states, 3 runs (128 to 130 atoms): 64 to 338 s each on 16 vCPUs (AMD EPYC, Intel Xeon).", "a search for a fragment's poses with the learned potential PET-MAD (90 atoms): 258 s on 16 vCPUs (AMD EPYC).", "a search for a step's saddles with the learned potential PET-MAD, 2 runs (90 to 130 atoms): 556 to 4,168 s each on 16 vCPUs (AMD EPYC, Intel Xeon).", "a search for a fragment's poses among spectators with the learned potential PET-MAD (130 atoms): 1,423 s on 16 vCPUs (Intel Xeon).", "rev-vdW-DF2 search for a saddle and its ends in our DFT code, with the learned potential PET-MAD choosing the steps (130 atoms): 3,448 s on 32 vCPUs (Intel Xeon).", "r²SCAN+rVV10 single point on a slab in our DFT code, with a search for lower electronic states, 2 runs (128 to 130 atoms): 112 to 234 s each on 16 vCPUs (AMD EPYC, Intel Xeon).", "optB88-vdW single point on a slab in our DFT code, with a search for lower electronic states, 2 runs (128 to 130 atoms): 55 to 156 s each on 16 vCPUs (AMD EPYC, Intel Xeon).", "RPBE single point on a slab in our DFT code, with a search for lower electronic states, 2 runs (128 to 130 atoms): 34 to 35 s each on 16 vCPUs (AMD EPYC).", "rev-vdW-DF2 force constants of an adsorbate by finite differences in our DFT code (130 atoms): 374 s on 16 vCPUs (AMD EPYC)."]}